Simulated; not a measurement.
{"formula": "RbSrPO4", "space_group": "P2_1/m", "property": "relaxed structure and formation energy", "method": {"name": "r²SCAN", "program": "dft", "known_error": "On oxides and halides in our tests, it missed measured formation enthalpies by 0.07 eV per atom and volumes by 1% on average. Its competing phases and elements may have used any of our builds. Put on one zero, their energies agreed within 0.13 meV per atom in nine of ten, but about one magnetic run in fifty ended in another state."}, "notes": ["A learned potential took the relaxation's first steps, and DFT finished it. No distortion of lower symmetry was looked for, except any that an order of spins or orbitals brings, so the crystal may be unstable against one.", "The hull is built from a list of measured and predicted phases of these elements, in the same method. Most of those were relaxed by a learned potential and then loosely by DFT, which in a few left the potential's cell as it was.", "A label such as O1 counts that element's sites, in the structure's order.", "The formation energy is relative to bcc Rb, fcc Sr (ferromagnetic in r²SCAN, unlike the real metal; the moments lower that metal by about 8 meV per Sr atom), black P (measured enthalpies usually start from red P or else from white P, which lies higher) and O₂ molecules.", "The gap in r²SCAN is typically 20 to 30% too narrow, by our tests."], "values": {"formation_energy_eV_per_atom": -2.837, "energy_above_hull_meV_per_atom": 37, "cohesive_energy_eV_per_atom": 5.31, "band_gap_eV": 5.54, "gap_is_direct": true, "least_direct_gap_eV": 5.54, "density_g_per_cm3": 3.69, "volume_Å3_per_atom": 17.22, "magnetic_order": "none", "dimensions_of_bonding": 3, "is_polar": false, "nearest_neighbours_Å": {"P–O": 1.54, "Sr–O": 2.51, "Rb–O": 2.94}, "neighbours": {"Rb": "8 O at 2.94 to 3.21 Å", "Sr": "8 O at 2.51 to 2.96 Å [1 more O at 3.39 Å]", "P": "4 O (1 at 1.54, 2 at 1.55 and 1 at 1.56 Å)", "O1": "1 P at 1.56 Å, 3 Sr (1 at 2.53 and 2 at 2.96 Å) and 1 Rb at 3.21 Å", "O2": "1 P at 1.54 Å, 1 Sr at 2.53 Å and 3 Rb (2 at 3.01 and 1 at 3.02 Å)", "O3": "1 P at 1.55 Å, 2 Sr at 2.51 and 2.67 Å and 2 Rb at 2.94 and 3.13 Å"}, "shortest_distances_of_other_pairs_Å": {"Sr–P": 3.07, "Rb–P": 3.53, "Rb–Sr": 3.77, "Sr–Sr": 3.84, "Rb–Rb": 3.99}, "lowest_mixture_of_other_formulas": [{"formula": "Sr3(PO4)2", "space_group": "R-3m", "share_of_atoms": 0.619, "formation_energy_eV_per_atom": -3.162, "structure_is_from": "the Materials Project"}, {"formula": "Rb3PO4", "space_group": "Pnma", "share_of_atoms": 0.381, "formation_energy_eV_per_atom": -2.357, "structure_is_from": "the Materials Project"}], "energy_above_that_mixture_meV_per_atom": 18}, "structure": {"cell": {"a": 5.831, "b": 5.672, "c": 7.573, "beta": 105.69}, "sites": [["Rb", "2e", 0.2055, 0.25, 0.4373], ["Sr", "2e", 0.2698, 0.25, 0.9556], ["P", "2e", 0.7206, 0.25, 0.8197], ["O", "2e", 0.8685, 0.25, 0.0243], ["O", "2e", 0.891, 0.25, 0.6959], ["O", "4f", 0.4442, 0.5311, 0.213]], "relaxed_in": "r²SCAN", "before_relaxation": {"source": "a calculated one from the Alexandria database", "space_group": "P2_1/m", "cell": {"a": 5.898, "b": 5.764, "c": 7.684, "beta": 104.94}, "sites": [["Rb", "2e", 0.2108, 0.25, 0.4385], ["Sr", "2e", 0.2707, 0.25, 0.956], ["P", "2e", 0.7259, 0.25, 0.8218], ["O", "2e", 0.8717, 0.25, 0.0239], ["O", "2e", 0.8962, 0.25, 0.6976], ["O", "4f", 0.4386, 0.5327, 0.2094]]}}, "notes_on_the_results": {"notes": ["Through its 8 O, Sr shares edges with 4 Sr and 4 P, and corners with 2 Sr. Through its 4 O, P shares edges with 4 Sr. That count leaves out Rb.", "The crystal lies 37 meV per atom above another structure of this formula, one built by analogy with a form of KSrPO₄, in space group Pnma. That structure has a formation energy of −2.874 eV per atom and 14.7 Å³ per atom, and is listed with 28 atoms in its primitive cell. On its own mesh of k-points, that structure's gap is 6.0 eV in r²SCAN.", "The relaxed crystal is itself among the listed phases, one from Alexandria.", "No moments survive from a start with parallel spins.", "The band gap is direct, at Γ. The valence bands are as high at a point near k = (0, 0.28, 0), to within 0.01 eV. Here k is in the reciprocal axes of the conventional cell."]}, "run_times": {"relaxation_and_ground_state": ["The learned potential PET-MAD, first guess at the structure, which DFT may not use (14 atoms): 13 s on 4 vCPUs (AMD EPYC).", "r²SCAN single point, 2 runs (14 atoms): 24 s (36 k-points, spin-polarised) and 29 s (160 k-points) on 4 vCPUs (Intel Xeon).", "r²SCAN relaxation (14 atoms, 36 k-points, 5 steps): 19 s on 4 vCPUs (Intel Xeon).", "r²SCAN single point with band energies (14 atoms, 36 k-points, bands at 99 k-points): 6 s on 16 vCPUs (AMD EPYC).", "r²SCAN single point with band energies (14 atoms, 36 k-points, bands at 25 k-points): 16 s on 4 vCPUs (Intel Xeon).", "Together these used 8.3 vCPU-minutes."]}}